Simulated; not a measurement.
{"formula": "La2AuAl3", "space_group": "P6_3/mmc", "property": "optical response and colour of a metal", "method": {"name": "r²SCAN", "program": "dft", "known_error": "In our tests on 21 metals, its reflectance near 633 nm missed the measured one by 4 percentage points in the median, but by 19 to 28 in copper, TiN and AuAl₂, and in an earlier test by 38 in VN."}, "notes": ["The spectrum is that of independent particles, without local fields or spin–orbit coupling. The free electrons' damping isn't calculated, but taken as 0.1 eV. The transitions between bands are smeared by 0.1 eV, and their lifetimes, which would smooth peaks and dips, are left out.", "A reflectance is a flat surface's at normal incidence, and the colour is that of its mirror reflection in daylight. They and ε are means over polarisations. The film is free-standing and has that mean ε, and the sunlight is AM1.5G. The sphere is far smaller than the wavelength, and a value for a range is a mean over photon energy.", "r²SCAN misplaces the f levels of La, so the transitions from or to them are unreliable.", "The lowest plasmon is taken as the first energy at which ε₁ rises through zero with an ε₂ under 2, or under 5 if that zero is sharp. The strongest peak of energy loss can lie far higher. Over 8 eV ε₁ often grazes zero, so the plasmon can be many eV wide, and another zero could have counted. Its energy hasn't been tested against measurement."], "values": {"unscreened_plasma_energy_of_free_electrons_eV": 3.42, "least_unscreened_plasma_energy_over_polarisations_eV": 2.92, "polarisation_of_plasmon_and_onset": "along c", "lowest_plasmon_eV": 12.98, "interband_onset_eV": null, "reflectance_percent": {"450 nm": 58, "550 nm": 58, "633 nm": 59, "650 nm": 59}, "permittivity_at_633_nm": {"ε1": -2.7, "ε2": 25}, "interband_ε2": {"0.5 eV": 76, "0.75 eV": 63, "1 eV": 45, "1.25 eV": 31, "1.5 eV": 27, "2 eV": 25, "3 eV": 15, "5 eV": 8.3}, "plasmonic_quality_−ε1/ε2_at_633_nm": 0.1, "colour_CIELAB": {"L*": 81, "a*": -1, "b*": 1, "C*": 1}, "sunlight_absorbed_by_an_opaque_piece_percent": 38, "daylight_through_a_10_nm_film_percent": 19, "width_of_hyperbolic_range_eV": 0.0, "absorption_of_a_small_sphere_in_water_um2_per_um3": {"400 to 700 nm": 14, "700 to 1350 nm": 4.7}, "mean_interband_ε2_from_800_to_2500_nm": 46}, "structure": {"cell": {"a": 5.851, "c": 8.865}, "sites": [["La", "4f", "1/3", "2/3", 0.0794], ["Au", "2a", 0, 0, 0], ["Al", "6h", 0.8339, 0.6678, 0.25]], "relaxed_in": "r²SCAN", "starting_structure": "a calculated one from the Alexandria database"}, "ground_state": {"method": "r²SCAN", "program": "dft", "energy_above_hull_meV_per_atom": 38, "magnetic_order": "none"}, "notes_on_the_results": {"notes": ["The free electrons' plasma energy is 3.42 eV (2.9 across c and 4.2 along c). The plasmon is given for light polarised along c, where the crystal conducts best. That polarisation's ε₁ first rises through zero at 1.65 eV, but with an ε₂ of 25 that is too damped to count as a plasmon. The lowest zero that is sharp, or has little loss, is the plasmon at 12.98 eV.", "Up to 8 eV, the mean ε₂ of the transitions between bands has a local peak of 9.7 at 4.6 eV. For light polarised along c, the ε₂ of the transitions between bands is already over 1 at 0.3 eV, the lowest energy that is looked at, so no onset is given. A clear window, in which it stays under 1 just above the plasmon, is looked for only where the plasmon lies under 5 eV.", "At 633 nm, depending on the polarisation, it reflects 58% across c and 62% along c, a contrast of 4 points.", "Between 0.5 and 5 eV, a small sphere of it in water absorbs with its most prominent peak at 4.24 eV, where its cross-section for each volume is 65 μm² per μm³ and ε is −2.9 + 5.6i for the polarisation that absorbs most. The sphere's plasmon needs ε₁ near −3.5 and a small ε₂.", "From 1.39 eV to 1.51 eV, ε₁ is negative for one polarisation and positive for another, and that is the widest of several such stretches. But to count as hyperbolic it has to be larger in size than ε₂ in both, and no such range is 0.05 eV wide. Within that stretch it comes nearest at 1.44 eV, where ε is 0.92 + 29i across c and −9.0 + 22i along c."]}, "run_times": {"this_property": ["r²SCAN single point with independent-particle optics (12 atoms, 320 k-points, 174 bands, k·p interpolation between the k-points): 1.8 min on 4 vCPUs (AMD EPYC)."]}}